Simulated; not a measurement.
{"formula": "Ca2Co2Si2C", "space_group": "C2/m", "property": "electric field gradients and quadrupole couplings", "method": {"name": "r²SCAN", "program": "dft", "known_error": "In our tests on 74 crystals, none a known magnet or with a U, 83 quadrupole couplings lay typically 10% from the measured ones, but small ones can be far off, and in four salts with nearly degenerate d orbitals Fe's Mössbauer splittings were mostly 1.6 to 3 times too large."}, "notes": ["The gradients are for atoms at rest. Vzz is the tensor's principal value of largest size. A coupling is the size of eQVzz/h, for the isotope's tabulated quadrupole moment Q (Stone, IAEA, INDC(NDS)-0833, 2021).", "The gradients are those of the magnetic state, whose order, uneven filling of the orbitals or slight distortion can give a site a gradient or an asymmetry that the structure's symmetry forbids. Where it makes a site's atoms differ, the largest is given. An NQR line leaves out the hyperfine field of that order, which would split it.", "The remaining notes are on the crystal's structure and ground state.", "r²SCAN puts the magnetic metals Cr, Fe and Co too low in energy beside many of their compounds, so one that has been made can seem unstable, most of all where that element is among its competing phases."], "caution": "Some of these results are doubtful; see the notes after them.", "values": {"sites": {"Ca": {"Vzz_1e21_V_per_m2": -0.54, "asymmetry": 0.59, "isotope": "43Ca", "quadrupole_coupling_size_MHz": 0.529, "highest_NQR_line_MHz": 0.109}, "Co": {"Vzz_1e21_V_per_m2": 3.0, "asymmetry": 0.87, "Vzz_axis": "at 45° to its shortest bond (to C)", "isotope": "59Co", "quadrupole_coupling_size_MHz": 30.4, "highest_NQR_line_MHz": 5.99}, "Si": {"Vzz_1e21_V_per_m2": 3.45, "asymmetry": 0.51}, "C": {"Vzz_1e21_V_per_m2": -3.87, "asymmetry": 0.33}}}, "structure": {"cell": {"a": 10.486, "b": 3.957, "c": 6.932, "beta": 130.54}, "sites": [["Ca", "4i", 0.4349, 0, 0.1677], ["Co", "4i", 0.1965, 0, 0.3049], ["Si", "4i", 0.1575, 0, 0.5933], ["C", "2a", 0, 0, 0]], "relaxed_in": "r²SCAN", "starting_structure": "a calculated one from the Alexandria database"}, "ground_state": {"method": "r²SCAN", "program": "dft", "energy_above_hull_meV_per_atom": 60, "magnetic_order": "antiferromagnetic"}, "notes_on_the_results": {"notes": ["By Löwdin's projections, Co's d orbitals hold 7.87 electrons, and dxy + dx²−y² − (dxz + dyz)/2 − dz² is +0.12, with z along the axis of Vzz. These counts move charge from anions to cations, so they compare only between sites with like neighbours, and to about 0.03 electron. A positive imbalance makes Vzz more positive, but uneven p orbitals, which aren't counted, often outweigh it.", "At Ca, Si and C, a coarser mesh of k-points may change the gradient by up to a quarter, or by 0.04 × 10²¹ V/m² where it is small.", "Where the asymmetry is near 1, Vzz's sign and axis say little.", "The remaining notes are on the crystal's structure and ground state.", "DFT often gives a metal weak moments that the real one lacks, so this one's may not be real."]}, "run_times": {"this_property": ["r²SCAN single point with electric field gradients, 2 runs (14 atoms, spin-polarised): 28 s (450 k-points) and 59 s (960 k-points) on 16 vCPUs (AMD EPYC).", "r²SCAN single point (14 atoms, 450 k-points, spin-polarised): 41 s on 16 vCPUs (AMD EPYC).", "Together these used 34 vCPU-minutes."]}}